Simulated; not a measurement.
{"formula": "LiCl", "space_group": "Fm-3m", "property": "sound speeds, the Debye temperature, and rough estimates of the thermal conductivity", "method": {"name": "Christoffel's equation for sound, starting from the crystal as relaxed in AM05", "program": "VASP 6.6.1", "run_in": "AM05", "by_quantity": ["Debye temperature, longitudinal speed of sound, transverse speed of sound: AM05, from the elastic constants"], "in_general": "The elastic constants, from strained cells in the ground state's own method, give the speeds and the Debye temperature. Cahill's model gives the conductivity of a glass, and Slack's formula a rough one for the crystal, with no scattering calculated and the anharmonicity guessed from Poisson's ratio. In our test on 51 measured crystals, with r²SCAN's elastic constants, Slack's was typically off by a factor of 2.6, either way. The ground state's own program gives the stresses. Our own scripts fit the elastic constants to them, and apply the published formulas."}, "structure": {"cell": {"a": 5.121}, "sites": [["Li", "4a", 0, 0, 0], ["Cl", "4b", 0.5, 0.5, 0.5]], "relaxed_in": "AM05", "starting_structure": "a measured one from the Crystallography Open Database"}, "values": {"longitudinal_sound_speed_of_a_polycrystal_in_km/s": 5.3, "shear_sound_speed_of_a_polycrystal_in_km/s": 3.17, "Debye_mean_of_the_sound_speeds_in_km/s": 3.5, "highest_sound_speed_in_any_direction_in_km/s": 5.49, "lowest_sound_speed_in_any_direction_in_km/s": 2.84, "acoustic_impedance_of_a_polycrystal_in_MRayl": 11.1, "Debye_temperature_from_the_elastic_constants_in_K": 407, "least_lattice_thermal_conductivity_at_300_K_by_Cahill's_model_in_W/(m_K)": 0.89, "lattice_thermal_conductivity_at_300_K_by_Slack's_formula_in_W/(m_K)": 13.4}, "notes_on_the_results": {"notes": ["Sound, from the elastic constants by VASP's AM05: in a polycrystal 5.30 km/s lengthwise and 3.17 in shear, from a bulk modulus of 30.7 GPa, a shear modulus of 21.1 GPa and a density of 2.10 g/cm³. Its acoustic impedance is 11.1 MRayl.", "The three waves' speeds in km/s are 5.04, 3.41 and 3.41 along a. Over all directions they range from 2.84 to 5.49.", "Debye temperature: 407 K, from a mean speed of 3.50 km/s, which is over the single crystal's directions and weights the slowest waves most.", "Cahill's model gives 0.89 W/(m K) at 300 K for the conductivity that its lattice would have as a glass, which is roughly the least that it could have.", "Slack's formula gives 13 W/(m K) at 300 K, for 2 atoms in the primitive cell and a Grüneisen parameter of 1.37, which is only guessed from Poisson's ratio, 0.22. No scattering of phonons was calculated."]}, "run_times": {"this_calculation": ["The learned potential PET-OMat, finite-difference Hessian to precondition DFT's relaxation, 2 runs (2 atoms): 1 s each on 4 vCPUs (AMD EPYC).", "VASP, AM05 relaxation in a fixed cell for the elastic constants, 2 runs (2 atoms, 8×8×8 k-mesh, 1 step): 8 to 9 s each on 16 vCPUs (AMD EPYC).", "Together these used 4.7 vCPU-minutes."]}}